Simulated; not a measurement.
{"formula": "Os3Sn7", "space_group": "Im-3m", "property": "Mössbauer parameters", "of": {"nucleus": "189Os"}, "method": {"name": "r²SCAN", "program": "dft", "known_error": "These runs use's own PAW data, which differ from the ground state's."}, "notes": ["The parameters are for atoms at rest. Velocities are for the γ ray of 36.2 keV. The coupling is eQVzz, for the ground level's tabulated quadrupole moment Q of +860 mb (Stone, IAEA, INDC(NDS)-0833, 2021).", "The isomer shift is against a source of ¹⁸⁹Ir, from the density at the nucleus by a straight line that is fitted to the measured shifts of 5 sites. So few sites, none of them in an alloy, make the known error itself unsure, and three of them are complex ions, which we calculated in salts of our own choice. We haven't compared this nucleus's calculated couplings with measured ones.", "Spin–orbit coupling is left out, which can move the gradients at and beside Os and Sn. In our tests it moved some heavy elements' by next to nothing, and Bi's in Bi₂Se₃ by over half.", "The remaining notes are on the crystal's structure and ground state.", "The measured crystal that matches it was made under high pressure, and may be only metastable at normal pressure.", "r²SCAN puts grey tin, the reference for Sn, about 0.1 eV per atom too far below white tin, the metal (against the real difference in Mehl et al., arXiv:2010.07168). So a metal's formation energy can be about 0.1 eV too high for each Sn atom, as our fit to measured intermetallics also finds, with a wide scatter. That changes its energy above the hull only where elemental Sn is a competing phase."], "values": {"sites": {"Os": {"isomer_shift_mm_per_s": 0.88, "quadrupole_coupling_mm_per_s": -11.39, "Vzz_1e21_V_per_m2": -16.0, "asymmetry": 0, "Vzz_axis": "along ⟨100⟩ (towards a neighbouring Os)"}}}, "structure": {"cell": {"a": 9.43}, "sites": [["Os", "12e", 0.3439, 0, 0], ["Sn", "12d", 0.25, 0, 0.5], ["Sn", "16f", 0.1605, 0.1605, 0.1605]], "relaxed_in": "r²SCAN", "starting_structure": "a measured one from the Crystallography Open Database"}, "ground_state": {"method": "r²SCAN", "program": "dft", "energy_above_hull_meV_per_atom": 52, "magnetic_order": "none"}, "notes_on_the_results": {"notes": ["By Löwdin's projections in the DFT code, Os's d orbitals hold 7.36 electrons, and dxy + dx²−y² − (dxz + dyz)/2 − dz² is −0.02, with z along the axis of Vzz. These counts move charge from anions to cations, so they compare only between sites with like neighbours, and to about 0.03 electron. A positive imbalance makes Vzz more positive, but uneven p orbitals, which aren't counted, often outweigh it."]}, "run_times": {"this_property": ["r²SCAN single point with electric field gradients (20 atoms, 8×8×8 k-mesh): 2.3 min on 4 vCPUs (Intel Xeon).", "r²SCAN single point with electric field gradients on a coarser k-mesh as a check (20 atoms, 6×6×6 k-mesh): 87 s on 4 vCPUs (Intel Xeon).", "r²SCAN single point (20 atoms, 6×6×6 k-mesh): 38 s on 4 vCPUs (AMD EPYC).", "Together these used 17 vCPU-minutes."]}}